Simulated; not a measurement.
{"material": "amorphous Sb₃₃Ge₁₃Te₅₄", "family": "selector and phase-change alloys", "design": {"base": "Te", "second": "Ge", "second_percent": 13, "third": "Sb", "third_percent": 33, "fourth": null, "fourth_percent": 0}, "nominal_atomic_percent": {"Ge": 13.0, "Sb": 33.0, "Te": 54.0}, "method": "A learned potential (a NEP) cooled 6 melts of about 100 atoms (starting temperature 1200 K) at 0.7 to 6.3 K/ps, under 0.3 GPa, and another, PET-MAD, annealed them. r²SCAN+rVV10 then relaxed each glass's atoms and volume at 0 K. The melts were cooled under a load, which was chosen to bring six trial glasses near their measured densities. So fast a quench leaves more disorder than a real glass has, and the composition may really crystallise or unmix. The cells were relaxed in r²SCAN+rVV10 at one k-point, without spin, first by VASP and then more tightly by our DFT code, which moved a cell's atoms by up to 0.35 Å. The density, the neighbours, the spectrum and HSE06's levels are our DFT code's, of the cells as it left them. The moduli, the formation energy and any dielectric constant are VASP's, of the cells as VASP had left them. A cell counts as relaxed if no force is over 0.15 eV/Å. A learned potential proposes how the ions follow a strain or a field, and directions in which it slides are pinned. That can leave one cell's modulus a fifth too high. The moduli are Voigt's averages, an upper bound. Neighbours are counted within 0.4 Å of the sum of their covalent radii but not across four-membered rings, and their means are over the atoms. The mean bond length averages each kind of bond's median. The formation energy is from the elements' crystals and molecules, whose runs had their own cutoff and k-meshes, with no correction. The electrons' responses are plain r²SCAN's. The spectrum is our DFT code's, of independent electrons on a 2×2×2 mesh, with the empty bands raised by HSE06's shift. Tauc's line is fitted where α is 100,000 to 400,000 per cm. The index is at 1550 nm, from that spectrum alone. The index leaves out the defects' absorption, below the Tauc gap or under 0.25 eV in r²SCAN. A nearly gapless cell's index can be a fifth from the others'. In plain r²SCAN the mean gap of the cells is 0.46 eV at Γ, but 0.27 eV on the spectrum's mesh, so a gap at Γ can overstate a cell's band gap.", "check_against_measurements": {"summary": "Against measurements on chalcogenide films and glasses, this method's mean error, and its root-mean-square error in a change, were: density 3% low and 4% (32 cases, and 1 with no value); Young's modulus 14% low and 20% (32 cases); index 7% high and 11% (18 cases); dielectric constant κ 4% high and 24% (8 cases, and 2 with no value); Tauc gap 22% low and 29% (27 cases). Over amorphous materials of all sorts, they were 1% high and 2% for 50 bond lengths, and 1% high and 13% for 53 coordination numbers. Between like materials the Tauc gap did no better than predicting no change. There were too few cases to judge dielectric constant κ. No formation energy or thermal conductivity was compared. The check didn't have our DFT code's relaxation, spectra and levels, so the errors with those are untested.", "properties": {"density": {"bar": "met", "least_change_taken_as_resolved": "10%"}, "Young's modulus": {"bar": "missed, with an error in a change of 20%, against a bar of 13% and 44% for predicting no change", "least_change_taken_as_resolved": "22%"}, "refractive index": {"bar": "missed, with an error in a change of 11%, against a bar of 3.5% and 22% for predicting no change", "least_change_taken_as_resolved": "13%"}, "mean bond length": {"bar": "missed, with an error in a change of 2.7% among films, against a bar of 2% and 22% for predicting no change", "least_change_taken_as_resolved": "4%"}, "mean coordination number": {"bar": "missed, with an error in a change of 13% (15% among films), against a bar of 10% and 69% for predicting no change", "least_change_taken_as_resolved": "17%"}}, "failed": {"Tauc gap, between like materials": "an error in a change of 29%, against a bar of 9% and 24% for predicting no change"}}, "density_g_per_cm3": {"mean": 5.824, "standard_error": 0.021, "cells": 6}, "youngs_modulus_gpa": null, "refractive_index": {"mean": 5.106, "standard_error": 0.11, "cells": 6}, "tauc_gap_ev": {"mean": 0.612, "standard_error": 0.035, "cells": 6}, "mean_coordination": {"mean": 2.76, "standard_error": 0.019, "cells": 6}, "mean_bond_length_angstrom": {"mean": 2.847, "standard_error": 0.008, "cells": 6}, "formation_energy_ev_per_atom": {"mean": 0.024, "standard_error": 0.004, "cells": 6}, "reuss_lower_bound_on_youngs_modulus_gpa": null, "neighbours": {"Ge": {"Ge": {"number": 0.179, "median_distance_angstrom": 2.52}, "Sb": {"number": 0.269, "median_distance_angstrom": 2.736}, "Te": {"number": 2.833, "median_distance_angstrom": 2.753}}, "Sb": {"Ge": {"number": 0.106, "median_distance_angstrom": 2.736}, "Sb": {"number": 0.525, "median_distance_angstrom": 2.932}, "Te": {"number": 2.636, "median_distance_angstrom": 2.886}}, "Te": {"Ge": {"number": 0.682, "median_distance_angstrom": 2.753}, "Sb": {"number": 1.611, "median_distance_angstrom": 2.886}, "Te": {"number": 0.031, "median_distance_angstrom": 2.851}}}, "spectrum": {"note": "Near and below the gap it includes the defect states that so fast a quench leaves. There one cell's transition can dominate, and so coarse a mesh can exaggerate it.", "photon_energy_ev": [0.1, 0.6, 1.1, 1.6, 2.1, 2.6, 3.1, 3.6], "epsilon_2": [0.0, 4.277, 10.172, 18.53, 23.325, 23.03, 19.522, 15.765]}, "each_cells_hse06_gap_between_levels_at_gamma_ev": [0.862, 0.684, 0.434, 0.7, 0.519, 0.817], "hse06_shift_of_the_spectrum_ev": 0.244, "each_cells_refractive_index": [5.061, 5.589, 4.869, 4.84, 5.159, 5.112], "notes_on_the_results": {"why_null": "Values of youngs_modulus_gpa and reuss_lower_bound_on_youngs_modulus_gpa that aren't known to be sound are left out.", "remarks": ["4 of the 6 melts showed Bragg peaks at first, and ended amorphous only when cooled again, faster.", "Cell 2 gave no response to a field. The electrons didn't reach self-consistency.", "Cell 3 gave no response to a field. As VASP had left it, its gap in r²SCAN is under 0.25 eV, which is too narrow for a finite field.", "Cell 4 gave no response to a field. The electrons didn't reach self-consistency.", "HSE06's highest filled and lowest empty levels at Γ may be a defect's.", "HSE06's shift is how much further apart it puts the six levels on each side of the gap, on average, than r²SCAN does.", "Tauc's line is fitted to the cells' mean r²SCAN spectrum of independent electrons, raised by HSE06's shift, where α is 100,000 to 400,000 cm⁻¹.", "The cells that have a spectrum have a mean density of 5.824 g/cm³.", "These cells' mean spectrum absorbs at the index's wavelength (α is about 40,000 cm⁻¹), so that figure is the real part."]}, "run_times": ["melt and quench on a learned NEP in LAMMPS, and an anneal on PET-MAD-S 1.6, 6 runs (98 to 102 atoms): 1,151 to 1,814 s each on 4 vCPUs (AMD EPYC).", "r²SCAN+rVV10 relaxation in our DFT code, 6 runs (98 to 102 atoms): 104 to 174 s each on 8 vCPUs (AMD EPYC, Intel Xeon).", "r²SCAN optical spectrum and HSE06 levels in our DFT code, 6 runs (98 to 102 atoms): 109 to 241 s each on 16 vCPUs (AMD EPYC, Intel Xeon)."]}